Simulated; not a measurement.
{"formula": "Na2GeIr2S6", "space_group": "C2/m", "property": "spin–orbit splittings at the band edges", "method": {"name": "r²SCAN with spin–orbit coupling", "program": "dft", "known_error": "In our tests on 11 semiconductors with no atom heavier than tellurium, r²SCAN's split-off energies were typically 5% under the measured ones (in Carrier and Wei, arXiv:cond-mat/0403409), while its gaps are usually too narrow, and its spin splittings have had only one test against measurement (Sakano et al., arXiv:1205.3005)."}, "notes": ["The bands, and so the gap, were made self-consistent with spin–orbit coupling, with no atom moved.", "The crystal has an inversion, which with time reversal keeps every level twofold, so no band's spins are split.", "Coordinates of k are in the reciprocal axes of the conventional cell.", "The remaining notes are on the crystal's structure and ground state.", "The gap in r²SCAN is typically 20 to 30% too narrow, by our tests."], "structure": {"cell": {"a": 6.151, "b": 10.737, "c": 6.833, "beta": 107.48}, "sites": [["Na", "4g", 0, 0.1651, 0], ["Ge", "2c", 0, 0, 0.5], ["Ir", "4h", 0, 0.3328, 0.5], ["S", "4i", 0.2766, 0, 0.3109], ["S", "8j", 0.2337, 0.1717, 0.6903]], "relaxed_in": "r²SCAN", "starting_structure": "a calculated one from the Alexandria database"}, "values": {"r²SCAN_gap_without_the_coupling_eV": 1.98, "r²SCAN_gap_with_the_coupling_eV": 1.87, "valence_top_at": "near k = (0.03, 0.99, −0.22)", "conduction_bottom_at": "near k = (0.61, 0.02, −0.59)", "valence_spin_splitting_meV": 0, "valence_spin_splitting_coefficient_α_eV_Å": 0, "conduction_spin_splitting_meV": 0, "conduction_spin_splitting_coefficient_α_eV_Å": 0}, "ground_state": {"method": "r²SCAN", "program": "dft", "energy_above_hull_meV_per_atom": 0, "magnetic_order": "none"}, "notes_on_the_results": {"notes": ["Without the coupling, neither edge is a threefold level that lies clear of the other bands, so no split-off energy is given."]}, "run_times": {"this_property": ["r²SCAN+SOC single point with band energies (11 atoms, 45 k-points, with a search for the band edges over many further k-points): 25 s on 16 vCPUs (Intel Xeon)."]}}